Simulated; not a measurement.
{"formula": "CaRh2P2", "space_group": "P3_221", "property": "effective masses", "method": {"name": "r²SCAN without spin–orbit coupling or phonons, as the bare bands' conductivity masses, averaged over each edge's carriers at 300 K", "program": "The DFT code and BoltzTraP2 26.3.1", "known_error": "We have no test on the edges of a gap that may lie between d levels, whose masses depend strongly on the functional."}, "notes": ["A carrier's mass is the harmonic mean over directions.", "The distance to the next band is the least at one k-point, among the states within 0.1 eV of the edge.", "Coordinates of k are in the reciprocal axes of the conventional cell."], "caution": "Some of these results are doubtful; see the notes after them.", "structure": {"cell": {"a": 6.617, "c": 6.97}, "sites": [["Ca", "3a", 0.3965, 0, "2/3"], ["Rh", "3a", 0.8671, 0, "2/3"], ["Rh", "3b", 0.4781, 0, "1/6"], ["P", "6c", 0.1114, 0.7732, 0.0423]], "relaxed_in": "r²SCAN", "starting_structure": "a calculated one from the Open Quantum Materials Database"}, "values": {"electron_mass_mₑ": 0.48, "electron_masses_by_direction_mₑ": {"in the ab plane": 0.44, "along c": 0.59}, "electron_density_of_states_mass_mₑ": 0.45, "effective_density_of_conduction_states_at_300_K_per_cm3": 7.6e+18, "conduction_bottom_at": "Γ", "distance_to_the_next_conduction_band_eV": 0.33, "hole_mass_mₑ": 1.1, "hole_masses_by_direction_mₑ": {"in the ab plane": 1.5, "along c": 0.66}, "hole_density_of_states_mass_mₑ": 4.3, "effective_density_of_valence_states_at_300_K_per_cm3": 2.3e+20, "valence_top_at": "near k = (0.3, 0, 0.04)", "distance_to_the_next_valence_band_eV": 0.0}, "ground_state": {"method": "r²SCAN", "program": "dft", "energy_above_hull_meV_per_atom": 0, "magnetic_order": "none"}, "notes_on_the_results": {"notes": ["The gap of these bands, 0.17 eV, is well under HSE06's with spin–orbit coupling, 0.41, but HSE06 can overstate the gaps of such compounds, so either may be the nearer.", "The remaining notes are on the crystal's structure and ground state.", "Learned potentials relaxed some other structures of this formula and put them higher, and DFT didn't calculate them, so one may still be lower.", "In r²SCAN, a gap as narrow as this crystal's is often half the real one, or less."]}, "run_times": {"this_property": ["r²SCAN single point with band energies, 2 runs (15 atoms, 5×5×5 k-mesh): 11 s (bands at 1 k-point) and 34 s (bands at 31 k-points) on 4 vCPUs.", "r²SCAN single point with band energies, 5 runs (15 atoms, 5×5×5 k-mesh): from 10 s (bands at 52 k-points) to 36 s (bands at 320 k-points) on 16 vCPUs (AMD EPYC), summing to 2.1 min.", "BoltzTraP2, band interpolation and Boltzmann transport (15 atoms, 5 bands, 496 irreducible k-points): 21 s on 4 vCPUs (Intel Xeon).", "Together these used 37 vCPU-minutes."]}}